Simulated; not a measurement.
{"property": "formation energy and charge levels of a defect in a 2D semiconductor or insulator", "host": "monolayer WS₂ (2H)", "formula": "WS2", "defect": "Pd on a site of W beside an adatom of H", "symbol": "Pd_W–H_ad", "series": ["Atoms on a site of W, beside an adatom of H, in monolayer WS₂, with what is put in changing", "Monolayers with Pd on the site of a cation beside H as an adatom, with the host changing"], "method": "Plane-wave PAW DFT in our DFT code, on a free-standing monolayer that repeats only in its plane, with no symmetry and no vibrations. r²SCAN+rVV10 made 117 rough relaxations in a cell of 48 sites at one k-point, from different sites, remade bonds, random moves and net spins, and from the lowest neutral shapes among 120 relaxations in a learned potential. The search had no starts from the learned potential PET-MAD. In 3,051 other cases its starts gave a neutral form over 0.1 eV (4% of a typical gap) below the other first starts' in 1.0%, and such a form of another defect in 2.4%. That test covered only neutral states. r²SCAN+rVV10 relaxed the lowest few at each charge in the main cell of 108 sites at Γ, and HSE06, which has no dispersion here, relaxed the lowest few of those, and each charge's shape at the next. r²SCAN+rVV10 also tried HSE06's lowest. rev-vdW-DF2 relaxed only r²SCAN+rVV10's lowest, or failing that HSE06's. Each of these three functionals has its own lattice, which is held. Forces were brought under 0.025 eV/Å. The charges from −2 to +2 were tried. The screened hybrid is a single point on HSE06's structure. It is r²SCAN with a share of exact exchange that follows the sheet's calculated screening, from 7% at short range to 100% at long range. Spin–orbit coupling is only in the values that name it, which are single points with any moment along the normal. Each listed charge's lowest state in the main cell was tested by our DFT code's search for lower electronic states. A charged cell is corrected to a lone defect by our own form of the dielectric-slab correction (after Komsa and others, Phys. Rev. X 4, 031044), with r²SCAN+rVV10's static polarisabilities and the far atoms' potentials.", "lab_check_and_known_error": "This kind missed its lab check for levels, sites and ionisation energies, and passed it for the type of doping. The levels were measured by tunnelling in Mo and W dichalcogenides on substrates, while these sheets are free, and are themselves uncertain by 0.1 to 0.35 eV. With spin–orbit shifts added, HSE06's one-electron levels missed 21 measured depths by 0.30 eV on average (14% of the gap, against a mark of 10%), mostly by being shallower, and ordered 87% of clearly different pairs rightly. Its charge transition levels missed 12 by 0.29 eV (15%), the screened hybrid's by 0.27 (14%), and both ordered only 55% rightly. HSE06 had the measured type of doping in 24 of 26 cases, and the site, shape or spin in 10 of 14, some of them measured on thicker crystals, and two hosts' ionisation energies missed by 3% on average. Before doubtful measurements were set aside those were 25 of 29, 10 of 15 and, for three hosts, 6%. No formation energy was checked against a measurement. In r²SCAN+rVV10, and mostly in Mo and W dichalcogenides, a cell about twice as large moved formation energies and levels by 0.02 eV on average (under 1% of the mean energy or gap), though a shallow carrier's can move by 0.2. In that functional VASP repeated 49 formation energies to 0.02 eV on average (0.7% of their mean size), and 99 levels to under 0.01 eV (0.3% of the gap). In 59 cases from across this kind, a search with three times the starts found an HSE06 state that was over 0.1 eV lower (4% of a typical gap) at 10 of 195 charges, by up to 0.85 eV, though at none in a Mo or W dichalcogenide.", "definitions": "A defect counts as named while its guests stay near their sites and no other atom leaves its own by most of a bond. Other defects of the same atoms, such as swaps, weren't searched in full. Charge transition levels are thermodynamic, between the lowest shapes and spins found at each charge, and include the weakly screened energy of charging a sheet in vacuum. Of the band gaps, only the screened hybrid's and G₀W₀'s have that energy too, so a level just beyond another method's edge (a negative depth) can be inside a free sheet's gap. The screened hybrid's depths can be a few tenths of an eV too large, as its gap is mostly wider than G₀W₀'s and lacks spin–orbit coupling. A substrate or a dielectric would narrow the gap, and make donors and acceptors shallower. A carrier spreads over the cell if its mean weight on the outer half of the atoms is over 60% of that on all. A charge that is only such a carrier isn't counted, and a method that doesn't hold a charge has no value for its levels. A defect that is positive at mid-gap acts as a donor, and one that is negative as an acceptor, while a neutral one may still be a deep trap. There two charges are given where a level lies within 0.1 eV, and a neutral defect's spread carrier counts as given up. The screening length is 2π times the in-plane polarisability. One-electron levels are Kohn–Sham eigenvalues above that method's valence band, aligned by the far atoms with no charge correction. They're among the ten bands on either side of the last filled one, less those that spread over the cell. Without spin or spin–orbit coupling each holds two electrons. HSE06's solid reservoirs have r²SCAN+rVV10's cells, which are scaled to its own minimum unless they hold layers, chains or molecules. In a limit that is rich in one of the host's elements, the monolayer sets the other's, and no further compound is considered. A method in which the monolayer is unstable against its elements has no such limits. Heights count from the bent sheet, and nearest atoms are in Å from the defect's middle, with z along the normal. Moments are Hirshfeld's. A small v is a vacancy.", "notes": ["HSE06 suits metals poorly, so its formation energies that rest on metallic Pd are less sure, though the levels don't rest on that. In HSE06, r²SCAN+rVV10 and rev-vdW-DF2 that metal has a cohesion of about 3.0, 4.4 and 4.0 eV an atom.", "Pd_W–H_ad(+1) has another spin within 0.05 eV in HSE06, so its spin is undecided.", "Pd_W–H_ad(+1) has opposed moments in HSE06, which favours them, so it may be a broken-symmetry stand-in for the true spin state. Its largest moment is 0.3 μB there, and 0.3 in r²SCAN+rVV10.", "In HSE06 the level to the charge -2 lies well inside the conduction band, and isn't listed."], "host_values": {"lattice_constants_Å": {"HSE06": [3.159], "r²SCAN+rVV10": [3.17], "rev-vdW-DF2": [3.173]}, "bonds_in_HSE06_Å": {"W–S": [2.4]}, "band_gap_eV": {"HSE06": 2.36, "screened hybrid": 2.93, "r²SCAN+rVV10": 1.97, "rev-vdW-DF2": 1.86, "r²SCAN+rVV10 with spin–orbit coupling": 1.71, "G₀W₀ from r²SCAN, on HSE06's structure": 2.7}, "valence_band_from_the_vacuum_eV": {"HSE06": -6.11, "screened hybrid": -6.43, "r²SCAN+rVV10": -5.95, "rev-vdW-DF2": -5.93, "r²SCAN+rVV10 with spin–orbit coupling": -5.72}, "static_screening_length_in_r²SCAN+rVV10_Å": 37.7, "formation_energy_eV_per_formula_unit": {"HSE06": -2.74, "r²SCAN+rVV10": -2.55, "rev-vdW-DF2": -2.49}}, "formation_energy_when_neutral_eV": {"from fcc Pd, H₂ gas and bcc W": {"HSE06": 4.75, "r²SCAN+rVV10": 4.6, "rev-vdW-DF2": 4.54}, "on the two limits": "They are lower bounds, since a guest's own compounds with the host's elements may form first, which can raise them by several eV.", "W-rich, with Pd from fcc Pd and H from H₂ gas": {"HSE06": 4.75, "r²SCAN+rVV10": 4.6, "rev-vdW-DF2": 4.54}, "S-rich, with Pd from fcc Pd and H from H₂ gas": {"HSE06": 2.01, "r²SCAN+rVV10": 2.05, "rev-vdW-DF2": 2.05}}, "energy_to_part_it_into_its_two_neutral_defects_eV": {"HSE06": 2.32, "r²SCAN+rVV10": 2.2, "rev-vdW-DF2": 2.11}, "charge_with_the_Fermi_level_at_mid_gap": {"HSE06": "0", "screened hybrid": "0", "r²SCAN+rVV10": "0", "rev-vdW-DF2": "0"}, "charges_stable_within_the_gap": {"HSE06": [1, 0, -1], "screened hybrid": [1, 0, -1]}, "charge_transition_levels": [{"transition": "(+2/+1)", "from_the_vacuum_eV": {"HSE06": -6.63, "screened hybrid": -6.64, "r²SCAN+rVV10": -6.62, "rev-vdW-DF2": -6.64, "r²SCAN+rVV10 with spin–orbit coupling": -6.6}, "above_the_valence_band_eV": {"HSE06": -0.51, "screened hybrid": -0.21, "r²SCAN+rVV10": -0.67, "rev-vdW-DF2": -0.71, "r²SCAN+rVV10 with spin–orbit coupling": -0.88}, "below_the_conduction_band_eV": {"HSE06": 2.88, "screened hybrid": 3.14, "r²SCAN+rVV10": 2.64, "rev-vdW-DF2": 2.58, "r²SCAN+rVV10 with spin–orbit coupling": 2.59}}, {"transition": "(+1/0)", "from_the_vacuum_eV": {"HSE06": -5.49, "screened hybrid": -5.5, "r²SCAN+rVV10": -5.51, "rev-vdW-DF2": -5.59, "r²SCAN+rVV10 with spin–orbit coupling": -5.5}, "above_the_valence_band_eV": {"HSE06": 0.63, "screened hybrid": 0.93, "r²SCAN+rVV10": 0.44, "rev-vdW-DF2": 0.34, "r²SCAN+rVV10 with spin–orbit coupling": 0.22}, "below_the_conduction_band_eV": {"HSE06": 1.74, "screened hybrid": 2.0, "r²SCAN+rVV10": 1.53, "rev-vdW-DF2": 1.53, "r²SCAN+rVV10 with spin–orbit coupling": 1.49}}, {"transition": "(0/-1)", "from_the_vacuum_eV": {"HSE06": -4.48, "screened hybrid": -4.49, "r²SCAN+rVV10": -4.49, "rev-vdW-DF2": -4.57, "r²SCAN+rVV10 with spin–orbit coupling": -4.49}, "above_the_valence_band_eV": {"HSE06": 1.63, "screened hybrid": 1.94, "r²SCAN+rVV10": 1.46, "rev-vdW-DF2": 1.36, "r²SCAN+rVV10 with spin–orbit coupling": 1.24}, "below_the_conduction_band_eV": {"HSE06": 0.73, "screened hybrid": 0.99, "r²SCAN+rVV10": 0.51, "rev-vdW-DF2": 0.5, "r²SCAN+rVV10 with spin–orbit coupling": 0.48}}], "agreement_of_the_methods": "HSE06, r²SCAN+rVV10 and rev-vdW-DF2 agree on the sign of the formation energy from the elements, and span 0.21 eV, or 4% of the largest. HSE06, screened hybrid, r²SCAN+rVV10 and rev-vdW-DF2 agree on its charge at mid-gap. From the vacuum, the 4 functionals' (+2/+1) levels span 0.02 eV, or 1% of HSE06's gap. From the vacuum, the 4 functionals' (+1/0) levels span 0.10 eV, or 4% of HSE06's gap. From the vacuum, the 4 functionals' (0/-1) levels span 0.09 eV, or 4% of HSE06's gap.", "states": [{"charge": 2, "method": "HSE06", "net_spin_μB": 1, "structure": "One Pd lies 0.17 Å along the normal and 0.47 Å sideways from a site of W, with 5 S at 2.33 (×2), 2.34, 2.36 and 2.50 Å and 4 W at 2.83, 2.88, 3.17 and 3.37 Å. From it, that site's other neighbours are 1 S at 3.12 Å. One H lies 1.16 Å beyond the sheet's outer plane of atoms, leaning from its nearest atom, with 1 S at 1.35 Å. The Pd and the H are 4.46 Å apart.", "largest_moments_μB": ["W 0.36", "W 0.29"], "Bader_charges_e": ["Pd +0.26", "H +0.05"], "one_electron_levels_in_the_gap_eV": {"HSE06": ["0.10: up, filled, 62% on W, 35% on S", "0.93: up, empty, 53% on W, 39% on S, 7% on Pd", "1.29: up, empty, 50% on W, 37% on S, 13% on Pd", "1.60: up, empty, 64% on S, 29% on Pd, 6% on W", "0.89: down, empty, 57% on W, 37% on S, 6% on Pd", "1.15: down, empty, 53% on W, 39% on S, 7% on Pd", "1.38: down, empty, 52% on W, 36% on S, 12% on Pd", "1.65: down, empty, 64% on S, 29% on Pd, 7% on W"], "r²SCAN+rVV10 with spin–orbit coupling": ["0.30: empty", "0.34: empty", "0.55: empty", "0.72: empty", "0.77: empty", "0.86: empty", "0.92: empty"]}, "charge_correction_eV": 3.15, "nearest_atoms": ["Pd 1.48 0.78 -0.16", "H -1.48 -0.78 2.79", "S -0.70 -0.32 1.79", "S -0.52 -0.24 -1.25", "S 1.01 2.44 1.46", "S 2.80 -0.38 -1.67", "S 1.01 2.55 -1.60", "S 2.72 -0.32 1.48", "S -3.82 -0.29 1.65", "S -2.19 -3.07 1.64", "W 4.30 0.59 -0.07", "W 2.60 3.44 -0.05", "W -2.24 0.65 0.13", "W -0.63 -2.14 0.11", "W 2.69 -2.14 -0.03", "W -0.61 3.43 0.00", "S 4.21 2.47 -1.60", "S -2.16 2.52 1.61", "S 1.06 -2.99 1.58", "S 4.19 2.45 1.49"], "next_states_found": [{"higher_by_eV": {"HSE06": 0.23}, "net_spin_μB": 1, "structure": "One Pd lies 0.19 Å along the normal and 0.48 Å sideways from a site of W, with 5 S at 2.32 (×2), 2.34, 2.37 and 2.48 Å and 4 W at 2.83, 2.88, 3.17 and 3.37 Å. From it, that site's other neighbours are 1 S at 3.45 Å. One H lies 1.83 Å along the normal and 0.90 Å sideways from a site of W, with 1 S at 1.34 Å. The Pd and the H are 2.48 Å apart."}]}, {"charge": 1, "method": "HSE06", "net_spin_μB": 0, "structure": "One Pd lies 0.17 Å along the normal and 0.53 Å sideways from a site of W, with 5 S at 2.32 (×2), 2.34 (×2) and 2.52 Å and 4 W at 2.80 (×2) and 3.30 (×2) Å. From it, that site's other neighbours are 1 S at 3.13 Å. One H lies 1.13 Å beyond the sheet's outer plane of atoms, leaning from its nearest atom, with 1 S at 1.35 Å. The Pd and the H are 4.46 Å apart.", "largest_moments_μB": ["W 0.33", "W -0.33", "W 0.28", "W -0.28"], "Bader_charges_e": ["Pd +0.28", "H +0.03"], "one_electron_levels_in_the_gap_eV": {"HSE06": ["0.30: up, filled, 58% on W, 38% on S, 5% on Pd", "1.30: up, empty, 56% on W, 38% on S, 6% on Pd", "1.56: up, empty, 50% on W, 37% on S, 13% on Pd", "1.94: up, empty, 63% on S, 29% on Pd, 8% on W", "0.30: down, filled, 58% on W, 38% on S, 5% on Pd", "1.30: down, empty, 56% on W, 38% on S, 6% on Pd", "1.56: down, empty, 50% on W, 37% on S, 13% on Pd", "1.94: down, empty, 63% on S, 29% on Pd, 8% on W"], "r²SCAN+rVV10 with spin–orbit coupling": ["0.14 (×2): filled", "0.68 (×2): empty", "0.94 (×2): empty", "1.16 (×2): empty"]}, "charge_correction_eV": 0.8, "nearest_atoms": ["Pd 1.46 0.84 -0.17", "H -1.46 -0.84 2.76", "S -0.67 -0.39 1.76", "S -0.51 -0.29 -1.25", "S 0.99 2.57 -1.64", "S 2.72 -0.43 -1.64", "S 0.99 2.45 1.46", "S 2.62 -0.37 1.46", "S -2.21 -3.13 1.64", "S -3.82 -0.34 1.64", "W 4.24 0.52 -0.06", "W 2.57 3.41 -0.06", "W -2.24 0.58 0.11", "W -0.62 -2.23 0.11", "W -0.63 3.39 -0.02", "W 2.62 -2.24 -0.02", "S 4.17 2.41 -1.60", "S 4.14 2.39 1.48", "S 1.04 -3.10 1.59", "S -2.17 2.45 1.59"], "next_states_found": [{"higher_by_eV": {"HSE06": 0.02}, "net_spin_μB": 2, "structure": "One Pd lies 0.17 Å along the normal and 0.52 Å sideways from a site of W, with 5 S at 2.31 (×2), 2.34 (×2) and 2.55 Å and 4 W at 2.81 (×2) and 3.30 (×2) Å. From it, that site's other neighbours are 1 S at 3.11 Å. One H lies 1.13 Å beyond the sheet's outer plane of atoms, leaning from its nearest atom, with 1 S at 1.35 Å. The Pd and the H are 4.45 Å apart."}, {"higher_by_eV": {"HSE06": 0.13}, "net_spin_μB": 0, "structure": "One Pd lies 0.16 Å along the normal and 0.52 Å sideways from a site of W, with 5 S at 2.33 (×3), 2.34 and 2.50 Å and 5 W at 2.79, 2.86, 3.15, 3.41 and 3.61 Å. From it, that site's other neighbours are 1 S at 3.12 Å. One H lies 1.13 Å beyond the sheet's outer plane of atoms, leaning from its nearest atom, with 1 S at 1.35 Å. The Pd and the H are 4.45 Å apart."}]}, {"charge": 0, "method": "HSE06", "net_spin_μB": 1, "structure": "One Pd lies 0.16 Å along the normal and 0.57 Å sideways from a site of W, with 5 S at 2.32 (×4) and 2.56 Å and 4 W at 2.76, 2.78, 3.28 and 3.37 Å. From it, that site's other neighbours are 1 S at 3.10 Å. One H lies 1.10 Å beyond the sheet's outer plane of atoms, leaning from its nearest atom, with 1 S at 1.35 Å. The Pd and the H are 4.44 Å apart.", "largest_moments_μB": ["W 0.32", "W 0.23", "S 0.17", "W 0.09", "Pd 0.06"], "Bader_charges_e": ["Pd +0.29", "H +0.01"], "one_electron_levels_in_the_gap_eV": {"HSE06": ["0.45: up, filled, 58% on W, 38% on S, 5% on Pd", "0.71: up, filled, 55% on W, 39% on S, 5% on Pd", "1.72: up, empty, 49% on W, 38% on S, 14% on Pd", "2.15: up, empty, 62% on S, 29% on Pd, 9% on W", "0.71: down, filled, 60% on W, 36% on S", "1.52: down, empty, 57% on W, 38% on S, 5% on Pd", "1.78: down, empty, 44% on W, 41% on S, 14% on Pd", "2.19: down, empty, 62% on S, 29% on Pd, 9% on W"], "r²SCAN+rVV10 with spin–orbit coupling": ["0.28: filled", "0.51 (×2): filled", "0.88: empty", "1.10: empty", "1.15: empty", "1.38 (×2): empty"]}, "nearest_atoms": ["Pd 1.45 0.87 -0.16", "H -1.45 -0.87 2.72", "S -0.65 -0.42 1.73", "S -0.51 -0.32 -1.28", "S 2.65 -0.46 -1.61", "S 2.55 -0.39 1.44", "S 0.96 2.58 -1.65", "S 0.97 2.46 1.46", "S -2.21 -3.16 1.63", "S -3.81 -0.37 1.62", "W 2.55 3.40 -0.07", "W 4.20 0.48 -0.05", "W -2.23 0.54 0.09", "W -0.59 -2.28 0.11", "W 2.56 -2.31 0.00", "W -0.66 3.38 -0.03", "S 4.14 2.37 -1.59", "S 4.11 2.36 1.48", "S -2.18 2.41 1.58", "S 1.01 -3.18 1.61"], "next_states_found": [{"higher_by_eV": {"HSE06": 0.3}, "net_spin_μB": 3, "structure": "One Pd lies 0.14 Å along the normal and 0.53 Å sideways from a site of W, with 5 S at 2.31 (×2), 2.33 (×2) and 2.62 Å and 4 W at 2.81 (×2) and 3.29 (×2) Å. From it, that site's other neighbours are 1 S at 3.11 Å. One H lies 1.11 Å beyond the sheet's outer plane of atoms, leaning from its nearest atom, with 1 S at 1.35 Å. The Pd and the H are 4.44 Å apart."}]}, {"charge": -1, "method": "HSE06", "net_spin_μB": 0, "structure": "One Pd lies 0.18 Å along the normal and 0.59 Å sideways from a site of W, with 5 S at 2.31 (×4) and 2.53 Å and 4 W at 2.75 (×2) and 3.36 (×2) Å. From it, that site's other neighbours are 1 S at 3.10 Å. One H lies 1.08 Å beyond the sheet's outer plane of atoms, leaning from its nearest atom, with 1 S at 1.35 Å. The Pd and the H are 4.44 Å apart.", "Bader_charges_e": ["Pd +0.31", "H -0.02"], "one_electron_levels_in_the_gap_eV": {"HSE06": ["0.73: filled, 60% on W, 36% on S", "1.04: filled, 55% on W, 39% on S, 5% on Pd", "1.97: empty, 44% on W, 41% on S, 14% on Pd"], "r²SCAN+rVV10 with spin–orbit coupling": ["0.55 (×2): filled", "0.84 (×2): filled", "1.32 (×2): empty", "1.59 (×2): empty"]}, "charge_correction_eV": 0.76, "nearest_atoms": ["Pd 1.46 0.84 -0.19", "H -1.46 -0.84 2.70", "S -0.66 -0.38 1.71", "S -0.51 -0.30 -1.29", "S 0.89 2.54 -1.64", "S 2.65 -0.50 -1.64", "S 0.91 2.40 1.43", "S 2.53 -0.41 1.43", "S -2.23 -3.14 1.62", "S -3.84 -0.36 1.62", "W 4.18 0.47 -0.07", "W 2.50 3.39 -0.07", "W -2.27 0.60 0.10", "W -0.62 -2.27 0.10", "W -0.75 3.37 -0.02", "W 2.54 -2.33 -0.02", "S 4.10 2.37 -1.60", "S 4.07 2.35 1.47", "S 0.98 -3.17 1.60", "S -2.26 2.44 1.60"], "next_states_found": [{"higher_by_eV": {"HSE06": 0.23}, "net_spin_μB": 0, "structure": "One Pd lies 0.21 Å along the normal and 0.59 Å sideways from a site of W, with 5 S at 2.30 (×2), 2.33 (×2) and 2.48 Å and 4 W at 2.76 (×2) and 3.36 (×2) Å. From it, that site's other neighbours are 1 S at 3.41 Å. One H lies 1.76 Å along the normal and 0.75 Å sideways from a site of W, with 1 S at 1.35 Å. The Pd and the H are 2.42 Å apart."}, {"higher_by_eV": {"HSE06": 0.25}, "net_spin_μB": 2, "structure": "One Pd lies 0.13 Å along the normal and 0.60 Å sideways from a site of W, with 5 S at 2.31 (×4) and 2.65 Å and 4 W at 2.76 (×2), 3.26 and 3.37 Å. From it, that site's other neighbours are 1 S at 3.10 Å. One H lies 1.08 Å beyond the sheet's outer plane of atoms, leaning from its nearest atom, with 1 S at 1.35 Å. The Pd and the H are 4.43 Å apart."}]}], "lowest_neutral_shapes_of_the_search": [{"method": "r²SCAN+rVV10, roughly, in the small cell", "above_the_lowest_eV": 0.0, "net_spin_μB": 1, "structure": "One Pd lies 0.17 Å along the normal and 0.56 Å sideways from a site of W, with 5 S at 2.33 (×4) and 2.54 Å and 4 W at 2.76 (×2), 3.32 and 3.34 Å. From it, that site's other neighbours are 1 S at 3.11 Å. One H lies 1.10 Å beyond the sheet's outer plane of atoms, leaning from its nearest atom, with 1 S at 1.35 Å. The Pd and the H are 4.45 Å apart."}, {"method": "r²SCAN+rVV10, roughly, in the small cell", "above_the_lowest_eV": 0.18, "net_spin_μB": 1, "structure": "One Pd lies 0.19 Å along the normal and 0.58 Å sideways from a site of W, with 5 S at 2.31 (×2), 2.33, 2.35 and 2.52 Å and 4 W at 2.76, 2.78, 3.29 and 3.37 Å. From it, that site's other neighbours are 1 S at 3.43 Å. One H lies 1.75 Å along the normal and 0.81 Å sideways from a site of W, with 1 S at 1.35 Å. The Pd and the H are 2.41 Å apart."}, {"method": "r²SCAN+rVV10, roughly, in the small cell", "above_the_lowest_eV": 0.69, "net_spin_μB": 1, "structure": "One Pd lies 0.54 Å along the normal and 0.06 Å sideways from a site of W, with 5 S at 2.25, 2.28 (×2), 2.80 and 2.93 Å and 6 W at 3.19 (×2), 3.23, 3.27 (×2) and 3.33 Å. From it, that site's other neighbours are 1 S at 3.19 Å. One H lies 1.77 Å along the normal and 0.76 Å sideways from a site of W, with 1 S at 1.36 Å. The Pd and the H are 2.45 Å apart."}], "run_times": ["r²SCAN+rVV10 single point in our DFT code (48 atoms): 13 s on 4 vCPUs (AMD EPYC).", "r²SCAN+rVV10 rough relaxations of the search, up to eight in turn, in our DFT code, 19 runs (49 atoms): 109 to 1,981 s each on 4 vCPUs (AMD EPYC 9755).", "relaxations with a learned potential, and not DFT (49 atoms): 3 s on one shared H100.", "r²SCAN+rVV10 single point in our DFT code, 7 runs (108 to 109 atoms): 25 to 168 s each on 16 vCPUs (AMD EPYC, AMD EPYC 9755).", "r²SCAN+rVV10 relaxation in our DFT code, 16 runs (109 atoms): 92 to 377 s each on 16 vCPUs (AMD EPYC 9755, Intel Xeon 6975P-C, Intel Xeon Platinum 8488C).", "HSE06 single point in our DFT code (108 atoms): 15 s on one H200.", "HSE06 relaxation in our DFT code, 17 runs (109 atoms): 16 to 49 s each on one H100.", "HSE06 search for a lower electronic state in our DFT code, 5 runs (109 atoms): 40 to 68 s each on one H100.", "r²SCAN+rVV10 search for a lower electronic state in our DFT code, 6 runs (109 atoms): 432 to 1,597 s each on 16 vCPUs (AMD EPYC 9755, Intel Xeon 6975P-C).", "screened hybrid single point in our DFT code (108 atoms): 26 s on one H100.", "screened hybrid single point with a search for a lower electronic state in our DFT code, 5 runs (109 atoms): 45 to 125 s each on one H100.", "rev-vdW-DF2 single point in our DFT code (108 atoms): 22 s on 16 vCPUs (AMD EPYC).", "rev-vdW-DF2 relaxation with a search for a lower electronic state in our DFT code, 5 runs (109 atoms): 125 to 802 s each on 16 vCPUs (AMD EPYC 9755, Intel Xeon 6975P-C).", "r²SCAN+rVV10 spin–orbit single point in our DFT code (108 atoms): 12 s on one H200.", "r²SCAN+rVV10 spin–orbit single point with a search for a lower electronic state in our DFT code, 5 runs (109 atoms): 20 to 43 s each on one H100."]}